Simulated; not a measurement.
{"formula": "Mg2Rh3Te", "space_group": "P-3m1", "property": "Bader charges", "method": {"name": "r²SCAN, with Bader's analysis of the density", "program": "our DFT code", "known_error": "In our tests on over 100 crystals, our DFT code's and VASP's mean charges of an element differed by 0.01 e in the median, and by about 0.3 e at most, in perchlorates, where our DFT code's match a calculation with all the electrons."}, "notes": ["Sites are numbered by element in the order of the structure's list, and are given only where an element's atoms differ by 0.05 e or more.", "A Bader charge is not an oxidation state: in a salt it's usually smaller, and in an alloy it also counts how the atoms share the space.", "Our own script averages the atoms' charges, and gives any maximum of the density on a bond between two like atoms of a non-metal or metalloid to those atoms.", "Electrons between the atoms, as in an electride, count as an atom's unless the density has a maximum there.", "The values leave out spin–orbit coupling.", "The remaining notes are on the crystal's structure and ground state.", "The magnetic orders were compared without spin–orbit coupling, which is strong on Rh, and can change which is lowest."], "caution": "The crystal's structure or ground state is in some doubt; see the notes after the results.", "structure": {"cell": {"a": 4.464, "c": 5.409}, "sites": [["Mg", "2d", "1/3", "2/3", 0.1478], ["Rh", "1a", 0, 0, 0], ["Rh", "2d", "1/3", "2/3", 0.6549], ["Te", "1b", 0, 0, 0.5]], "relaxed_in": "r²SCAN", "starting_structure": "a calculated one from the Open Quantum Materials Database"}, "values": {"mean_charges_e": {"Mg": 1.6, "Rh": -1.09, "Te": 0.07}, "charges_of_unlike_sites_e": {"Rh1": -1.28, "Rh2": -1.0}, "mean_basin_volumes_Å3": {"Mg": 5.2, "Rh": 21.2, "Te": 19.3}}, "ground_state": {"method": "r²SCAN", "program": "our DFT code", "energy_above_hull_meV_per_atom": 81, "magnetic_order": "ferromagnetic"}, "notes_on_the_results": {"notes": ["The remaining notes are on the crystal's structure and ground state.", "DFT often gives a metal weak moments that the real one lacks, so this one's may not be real."]}, "run_times": {"this_property": ["Our DFT code, r²SCAN single point with Bader charges (6 atoms, 972 k-points, spin-polarised): 49 s on 4 vCPUs (AMD EPYC)."]}}